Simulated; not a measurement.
{"formula": "Bi2CrO6", "space_group": "P4_2/mnm", "property": "band gap", "method": {"name": "HSE06, without phonons or spin–orbit coupling", "program": "dft", "known_error": "In our tests on 44 magnetic insulators of 3d metals, HSE06 missed the measured gap, mostly an edge of absorption, by 0.7 eV on average, and was usually too wide."}, "notes": ["Whether the gap is direct is judged in the zone of the magnetic cell, which is twice as large as the crystal's primitive cell and folds its bands.", "Spin–orbit coupling, which is left out, may narrow or close this gap.", "In our tests on 266 insulators with bismuth, it took 0.45 eV off the gap in the median, and up to 1.7.", "HSE06 can hold up moments and open a false gap in a compound that is really a metal, as many with one d electron or a mixed valence are.", "HSE06 with spin–orbit coupling isn't set up here for magnets.", "The remaining notes are on the crystal's structure and ground state.", "A non-collinear magnetic order, of which none was calculated, may be lower.", "Without a U, r²SCAN can turn an insulating oxide or halide with moments into a metal.", "r²SCAN can give a metal moments that are too large, or that the real one lacks, and can choose the wrong order."], "structure": {"cell": {"a": 4.853, "c": 9.856}, "sites": [["Bi", "4e", 0, 0, 0.3338], ["Cr", "2a", 0, 0, 0], ["O", "4f", 0.2912, 0.2912, 0], ["O", "8j", 0.316, 0.316, 0.3466]], "relaxed_in": "r²SCAN", "starting_structure": "a calculated one from the Open Quantum Materials Database"}, "values": {"band_gap_eV": 0.08, "gap_type": "indirect", "least_direct_gap_eV": 0.3, "band_gap_with_spin_orbit_eV": null}, "measured": ["Measured on Bi2CrO6 (phase not stated): band gap 2.05 eV."], "ground_state": {"method": "r²SCAN", "program": "dft", "energy_above_hull_meV_per_atom": 242, "band_gap_eV": 0.0, "band_gap_with_spin_orbit_eV": 0.0, "magnetic_order": "antiferromagnetic"}, "notes_on_the_results": {"notes": ["The remaining notes are on the crystal's structure and ground state.", "Another structure of this formula, one built by analogy with a form of Bi₂WO₆, in space group Aea2, lies 218 meV per atom below the crystal."]}, "run_times": {"this_property": ["HSE06 single point with band energies, 12 runs (36 atoms, 32 k-points, spin-polarised): from 2.2 min (bands at 6 k-points) to 4.8 min (bands at 15 k-points) on 32 vCPUs (AMD EPYC), summing to 45 min.", "PBEsol+U single point, 6 runs (36 atoms, 12 k-points, spin-polarised): 15 to 21 s each on 4 vCPUs (AMD EPYC), summing to 1.8 min.", "PBEsol+U search for the lowest filling of the orbitals (36 atoms, 12 k-points, spin-polarised, light settings): 57 s on 4 vCPUs (AMD EPYC).", "Together these used 24 vCPU-hours."]}}